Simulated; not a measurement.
{"material": "amorphous Ge₂₈In₁₈Se₅₄", "family": "infrared chalcogenide glasses", "design": {"base": "Se", "second": "Ge", "second_percent": 28, "third": "In", "third_percent": 18, "fourth": null, "fourth_percent": 0}, "nominal_atomic_percent": {"Ge": 28.0, "In": 18.0, "Se": 54.0}, "method": "A learned potential (a NEP) cooled 6 melts of about 100 atoms (starting temperature 1200 K) at 0.7 to 2.1 K/ps, under 0.3 GPa, and another, PET-MAD, annealed them. r²SCAN+rVV10 then relaxed each glass's atoms and volume at 0 K. The melts were cooled under a load, which was chosen to bring six trial glasses near their measured densities. So fast a quench leaves more disorder than a real glass has, and the composition may really crystallise or unmix. VASP then calculated the cells in r²SCAN+rVV10 at one k-point, without spin. A cell counts as relaxed if no force is over 0.15 eV/Å. A learned potential proposes how the ions follow a strain or a field, and directions in which it slides are pinned. That can leave one cell's modulus a fifth too high. The moduli are Voigt's averages, an upper bound. Neighbours are counted within 0.4 Å of the sum of their covalent radii but not across four-membered rings, and their means are over the atoms. The mean bond length averages each kind of bond's median. The formation energy is from the elements' crystals and molecules, whose runs had their own cutoff and k-meshes, with no correction. The electrons' responses are plain r²SCAN's. The spectrum is of independent electrons on a finer mesh, with the empty bands raised by HSE06's shift. Tauc's line is fitted where α is 100,000 to 400,000 per cm. The index is at 1550 nm, from that spectrum alone. The index leaves out the defects' absorption, below the Tauc gap or under 0.25 eV in r²SCAN. A nearly gapless cell's index can be a fifth from the others'.", "check_against_measurements": {"summary": "Against measurements on chalcogenide films and glasses, this method's mean error, and its root-mean-square error in a change, were: density 3% low and 4% (32 cases, and 1 with no value); Young's modulus 14% low and 20% (32 cases); index 7% high and 11% (18 cases); dielectric constant κ 4% high and 24% (8 cases, and 2 with no value); Tauc gap 22% low and 29% (27 cases). Over amorphous materials of all sorts, they were 1% high and 2% for 50 bond lengths, and 1% high and 13% for 53 coordination numbers. Between like materials the Tauc gap did no better than predicting no change. There were too few cases to judge dielectric constant κ. No formation energy or thermal conductivity was compared.", "properties": {"density": {"bar": "met", "least_change_taken_as_resolved": "10%"}, "Young's modulus": {"bar": "missed, with an error in a change of 20%, against a bar of 13% and 44% for predicting no change", "least_change_taken_as_resolved": "22%"}, "refractive index": {"bar": "missed, with an error in a change of 11%, against a bar of 3.5% and 22% for predicting no change", "least_change_taken_as_resolved": "13%"}, "mean bond length": {"bar": "missed, with an error in a change of 2.7% among films, against a bar of 2% and 22% for predicting no change", "least_change_taken_as_resolved": "4%"}, "mean coordination number": {"bar": "missed, with an error in a change of 13% (15% among films), against a bar of 10% and 69% for predicting no change", "least_change_taken_as_resolved": "17%"}}, "failed": {"Tauc gap, between like materials": "an error in a change of 29%, against a bar of 9% and 24% for predicting no change"}}, "remarks": ["Tauc's line is fitted to the cells' mean r²SCAN spectrum of independent electrons, raised by that much, where α is 100,000 to 400,000 cm⁻¹."], "caution": "Some of these results are doubtful; see the notes after them.", "density_g_per_cm3": {"mean": 5.133, "standard_error": 0.021, "cells": 5}, "youngs_modulus_gpa": {"mean": 31.988, "standard_error": 0.965, "cells": 5}, "refractive_index": {"mean": 3.468, "standard_error": 0.089, "cells": 3}, "static_dielectric_constant": {"mean": 20.281, "standard_error": 0.408, "cells": 3}, "tauc_gap_ev": {"mean": 0.75, "standard_error": 0.017, "cells": 3}, "mean_coordination": {"mean": 3.224, "standard_error": 0.032, "cells": 5}, "mean_bond_length_angstrom": {"mean": 2.586, "standard_error": 0.006, "cells": 5}, "formation_energy_ev_per_atom": {"mean": -0.314, "standard_error": 0.001, "cells": 5}, "reuss_lower_bound_on_youngs_modulus_gpa": 30.604, "neighbours": {"Ge": {"Ge": {"number": 0.857, "median_distance_angstrom": 2.553}, "In": {"number": 0.071, "median_distance_angstrom": 2.779}, "Se": {"number": 2.614, "median_distance_angstrom": 2.47}}, "In": {"Ge": {"number": 0.111, "median_distance_angstrom": 2.779}, "In": {"number": 0.022, "median_distance_angstrom": 2.747}, "Se": {"number": 4.1, "median_distance_angstrom": 2.701}}, "Se": {"Ge": {"number": 1.356, "median_distance_angstrom": 2.47}, "In": {"number": 1.367, "median_distance_angstrom": 2.701}}}, "spectrum": {"note": "Near and below the gap it includes the defect states that so fast a quench leaves.", "photon_energy_ev": [0.3, 0.8, 1.3, 1.8, 2.3, 2.8, 3.3, 3.8], "epsilon_2": [0.0, 0.596, 3.684, 4.907, 6.105, 7.459, 8.786, 10.268]}, "notes_on_the_results": {"remarks": ["1 of the 6 melts showed Bragg peaks at first, and ended amorphous only when cooled again, faster.", "1 of the 6 melts ended with crystallites or stacked layers, and is left out.", "HSE06's highest filled and lowest empty levels at Γ, which may be a defect's, lie 1.01, 0.79, 0.83 eV apart in the cells. It puts the six levels on each side of the gap 0.36 eV further apart, on average, than r²SCAN does.", "The cells' own indices are 3.351, 3.409, 3.640, and those cells' mean density is 5.142 g/cm³.", "These cells' mean spectrum absorbs at the index's wavelength (α is about 7,000 cm⁻¹), so that figure is the real part."]}, "run_times": ["melt and quench on a learned NEP in LAMMPS, and an anneal on PET-MAD-S 1.6, 6 runs (100 atoms): 767 to 1,012 s each on 4 vCPUs (Intel Xeon).", "r²SCAN+rVV10 relaxation in VASP, 5 runs (100 atoms): 651 to 1,509 s each on 16 vCPUs (AMD EPYC, Intel Xeon).", "r²SCAN response to a field in VASP, 3 runs (100 atoms): 1,504 to 3,236 s each on 16 vCPUs (AMD EPYC, Intel Xeon).", "r²SCAN+rVV10 force constants in VASP, 3 runs (100 atoms): 510 to 587 s each on 16 vCPUs (AMD EPYC, Intel Xeon).", "r²SCAN+rVV10 elastic constants in VASP, 5 runs (100 atoms): 813 to 1,467 s each on 16 vCPUs (AMD EPYC).", "HSE06 levels in VASP, 3 runs (100 atoms): 133 to 187 s each on 16 vCPUs (AMD EPYC, Intel Xeon).", "r²SCAN optical spectrum in VASP, 3 runs (100 atoms): 503 to 761 s each on 16 vCPUs (AMD EPYC)."]}